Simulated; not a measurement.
{"formula": "Sc2Zr5O13", "space_group": "R3", "property": "dielectric response", "method": {"name": "r²SCAN perturbation theory, at 0 K", "program": "dft", "known_error": "In our tests against measurements, in r²SCAN, electronic permittivities under 5, in transition metals' compounds, were typically 10% off (4 crystals), and static ones from 20 to 40 were 16% off (20, mostly measured at room temperature)."}, "notes": ["The indices and the reflectance, at normal incidence, hold well below the gap and above the vibrations, and the polarisability is by Clausius and Mossotti's relation. A single permittivity is a mean over directions, and the single index and the reflectance follow from the mean electronic permittivity. The principal indices are listed lowest first, and the birefringence is their spread.", "Tensors have x along a and y in the plane of a and b, and a Born tensor is that of the atom at its site's listed position, with a row for each direction of the field. An element's sites are numbered in the structure's order.", "The listed frequencies are harmonic, at Γ and transverse, with each degenerate set given once. Stability away from Γ wasn't calculated.", "The static permittivity is for a cell that keeps its shape, so it leaves out any part from a piezoelectric strain.", "The remaining notes are on the crystal's structure and ground state.", "The gap in r²SCAN is typically 20 to 30% too narrow, by our tests."], "values": {"static_permittivity": 30.0, "electronic_permittivity": 4.87, "ionic_permittivity": 25.1, "refractive_index": 2.21, "principal_refractive_indices": [2.202, 2.211, 2.211], "birefringence": 0.009, "reflectance_below_the_gap": 0.142, "electronic_polarisability_Å3_per_formula_unit": 30.9, "static_permittivity_tensor": [[27.7, 0, 0], [0, 27.7, 0], [0, 0, 34.6]], "electronic_permittivity_tensor": [[4.89, 0, 0], [0, 4.89, 0], [0, 0, 4.85]], "born_charges_e": [{"site": "Sc1", "mean": 3.99, "tensor": [[4.12, -0.12, 0], [0.12, 4.12, 0], [0, 0, 3.73]]}, {"site": "Sc2", "mean": 3.86, "tensor": [[3.95, 0.32, 0.02], [0.28, 3.49, 0.09], [0.21, -0.05, 4.14]]}, {"site": "Zr1", "mean": 6.04, "tensor": [[6.68, -0.02, 0], [0.02, 6.68, 0], [0, 0, 4.75]]}, {"site": "Zr2", "mean": 5.36, "tensor": [[5.32, -0.35, 0.24], [-0.43, 5.41, 0.3], [0.3, 0.04, 5.35]]}, {"site": "Zr3", "mean": 5.15, "tensor": [[4.7, -0.02, -0.06], [-0.07, 5.33, -0.13], [-0.25, -0.19, 5.42]]}, {"site": "Zr4", "mean": 5.38, "tensor": [[5.69, 0.13, 0.32], [0.2, 5.09, -0.51], [0.06, -0.39, 5.37]]}, {"site": "O1", "mean": -2.72, "tensor": [[-3.03, -0.11, 0], [0.11, -3.03, 0], [0, 0, -2.08]]}, {"site": "O2", "mean": -2.75, "tensor": [[-3.24, 0, 0], [0, -3.24, 0], [0, 0, -1.76]]}, {"site": "O3", "mean": -2.79, "tensor": [[-2.63, 0.79, -0.12], [0.76, -2.55, -0.82], [-0.02, -0.78, -3.18]]}, {"site": "O4", "mean": -2.65, "tensor": [[-3.06, -0.53, 0.07], [-0.44, -2.22, 0.01], [0.05, 0.04, -2.65]]}, {"site": "O5", "mean": -2.63, "tensor": [[-2.47, -0.02, 0.07], [-0.06, -3.23, -0.22], [0.04, -0.18, -2.19]]}, {"site": "O6", "mean": -2.61, "tensor": [[-2.46, -0.19, 0.29], [-0.33, -2.51, 0.26], [0.27, 0.23, -2.86]]}, {"site": "O7", "mean": -2.64, "tensor": [[-2.8, 0.31, -0.23], [0.34, -2.62, 0.07], [-0.1, 0, -2.49]]}, {"site": "O8", "mean": -2.8, "tensor": [[-1.95, -0.38, 0.56], [-0.38, -3.57, 0.18], [0.58, 0.4, -2.88]]}, {"site": "O9", "mean": -2.59, "tensor": [[-2.4, -0.02, -0.3], [0.07, -2.66, 0.01], [-0.22, -0.03, -2.71]]}, {"site": "O10", "mean": -2.58, "tensor": [[-2.42, -0.14, 0.07], [-0.21, -2.45, -0.04], [0.14, 0.07, -2.86]]}], "infrared_active_frequencies_cm-1": [75, 92, 95, 120, 121, 141, 141, 145, 155, 157, 162, 177, 187, 190, 195, 199, 211, 216, 228, 231, 239, 241, 247, 265, 267, 284, 284, 293, 299, 305, 307, 314, 319, 320, 324, 326, 338, 343, 347, 349, 366, 370, 375, 386, 392, 398, 399, 411, 413, 419, 432, 433, 454, 463, 468, 474, 484, 494, 506, 513, 519, 520, 531, 538, 545, 557, 575, 576, 596, 610, 619, 626, 639, 674, 709, 718, 734, 753], "permittivity_that_each_adds": [3.67, 2.87, 0.01, 0.08, 0.07, 0.02, 0.02, 0.04, 0.0, 0.01, 0.08, 0.36, 0.16, 0.69, 0.1, 0.01, 1.46, 0.24, 0.06, 0.39, 0.0, 0.93, 0.0, 2.05, 1.06, 0.73, 0.03, 0.02, 0.16, 0.07, 0.29, 3.75, 0.16, 0.41, 0.06, 0.09, 0.43, 0.34, 0.06, 1.41, 0.5, 0.0, 0.37, 0.01, 0.11, 0.58, 0.03, 0.04, 0.21, 0.15, 0.03, 0.05, 0.0, 0.0, 0.11, 0.05, 0.04, 0.01, 0.0, 0.04, 0.02, 0.0, 0.0, 0.15, 0.0, 0.06, 0.05, 0.0, 0.01, 0.0, 0.0, 0.02, 0.02, 0.01, 0.0, 0.0, 0.0, 0.0], "other_optical_frequencies_cm-1": [], "highest_polar_longitudinal_frequency_cm-1": 755}, "structure": {"cell": {"a": 9.57, "c": 17.37}, "sites": [["Sc", "3a", 0, 0, 0], ["Sc", "9b", 0.0394, 0.2648, 0.6652], ["Zr", "3a", 0, 0, 0.4978], ["Zr", "9b", 0.0356, 0.2266, 0.1703], ["Zr", "9b", 0.1041, 0.705, 0.9905], ["Zr", "9b", 0.1473, 0.7061, 0.4848], ["O", "3a", 0, 0, 0.1358], ["O", "3a", 0, 0, 0.8488], ["O", "9b", 0.0168, 0.8189, 0.4358], ["O", "9b", 0.0245, 0.1953, 0.2945], ["O", "9b", 0.0386, 0.2509, 0.791], ["O", "9b", 0.0728, 0.2387, 0.045], ["O", "9b", 0.1173, 0.7013, 0.8643], ["O", "9b", 0.1468, 0.4659, 0.2189], ["O", "9b", 0.1572, 0.6925, 0.3604], ["O", "9b", 0.1671, 0.7324, 0.6123]], "relaxed_in": "r²SCAN", "starting_structure": "a calculated one from the Materials Project"}, "ground_state": {"method": "r²SCAN", "program": "dft", "energy_above_hull_meV_per_atom": 38, "magnetic_order": "none"}, "notes_on_the_results": {"notes": ["Of the 25.1 that the ions add to the mean permittivity, 3.75 comes from the vibration at 314 cm⁻¹ (kinetic energy 55% O, 26% Zr and 19% Sc), 3.67 from that at 75 cm⁻¹ (49% Sc, 27% O and 24% Zr) and 2.87 from that at 92 cm⁻¹ (61% Zr and 34% O). The polar vibrations' mean frequency, weighted by what each adds and taken over inverse squares, is 141 cm⁻¹.", "The lowest optical vibration's kinetic energy is 49% Sc, 27% O and 24% Zr, and the highest one's 97% O."]}, "run_times": {"this_property": ["r²SCAN DFPT Γ-point phonons, permittivity and Born charges with their ground state (40 atoms, 3×3×3 k-mesh, further k-points of its own for the field's response): 7 s on one H100 GPU."]}}